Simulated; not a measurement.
{"formula": "Ra2CuO2Cl", "space_group": "R-3m", "property": "band gap under pressure", "method": {"name": "r²SCAN+rVV10, from cells of slightly less and more volume with the shape and atoms relaxed, at 0 K", "program": "dft", "known_error": "In our tests of r²SCAN on nine mostly stiff crystals without moments, the gap's dE/d ln V was on average 1.0 eV from the measured one and its dE/dP 7 meV per GPa, though a soft crystal's error per GPa can be many times that."}, "notes": ["The slopes leave out spin–orbit coupling, which can change them.", "The remaining notes are on the crystal's structure and ground state.", "Nearly all the compounds of Ra from which the hull is built are copies of like elements' compounds, so a missing competing phase is likelier than usual.", "r²SCAN+rVV10 puts Cu's and Ag's filled d levels too high, so such a compound's gap is typically 0.8 to 1.5 eV too narrow, and can close."], "caution": "Some of these results are doubtful; see the notes after them.", "values": {"gap_slope_with_pressure_meV_per_GPa": 59.2, "gap_slope_with_log_volume_eV": -2.69, "least_direct_gap_slope_with_log_volume_eV": 0.54, "hydrostatic_bulk_modulus_GPa": 45.4}, "structure": {"cell": {"a": 4.407, "c": 28.557}, "sites": [["Ra", "6c", 0, 0, 0.2458], ["Cu", "3a", 0, 0, 0], ["O", "6c", 0, 0, 0.0625], ["Cl", "3b", 0, 0, 0.5]], "relaxed_in": "r²SCAN+rVV10", "starting_structure": "a calculated one, made by putting other elements into a structure from the Materials Project or the Crystallography Open Database, with its cell estimated from like compounds, by learned potentials and a fit to DFT's volumes"}, "ground_state": {"method": "r²SCAN+rVV10", "program": "dft", "energy_above_hull_meV_per_atom": 0, "band_gap_eV": 2.25, "band_gap_with_spin_orbit_eV": 2.24, "magnetic_order": "none"}, "notes_on_the_results": {"notes": ["With 2% less and more volume (steps of 0.02 in ln V), and the shape and atoms relaxed, the pressure changes by +0.95 and −0.86 GPa, which is a bulk modulus of 45.4 GPa. Each 1% of volume changes a by 0.28% and c by 0.45%.", "The r²SCAN+rVV10 gap changes by +54 meV when squeezed and by −53 meV when stretched, so dE/d ln V is −2.69 eV and dE/dP is 59.2 meV per GPa.", "The least direct gap changes by −12 meV when squeezed and by +10 meV when stretched, so its dE/d ln V is 0.54 eV and its dE/dP is −12.0 meV per GPa.", "A slope of under 1 eV in the volume is within the method's error, so even its sign is unsure."]}, "run_times": {"this_property": ["r²SCAN+rVV10 relaxation in a fixed cell, 5 runs (6 atoms, 338 k-points): from 15 s (1 step) to 49 s (5 steps) on 16 vCPUs (Intel Xeon), summing to 2.8 min.", "r²SCAN+rVV10 single point with band energies, 3 runs (6 atoms, bands at 35 k-points): from 20 s (50 k-points) to 21 s (64 k-points) on 4 vCPUs (Intel Xeon), summing to 61 s.", "Together these used 48 vCPU-minutes."]}}